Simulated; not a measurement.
{"film": "amorphous In–Zn oxide (In:Zn = 1:2)", "defect": "one added O", "method": "Plane-wave PAW DFT in our DFT code, at the one k-point (¼, ¼, ¼) and at the film's own fixed lattice. r²SCAN found the structures, with the middle of a smooth cutoff at 330 eV in the searches and then at 540 eV. HSE06, DD-PBE0 and HISS are single points at those structures, at 510 eV. DD-PBE0 has 1/ε∞ = 0.249 of exact exchange, by the film's calculated ε∞, and HISS is a double range-separated hybrid. An even number of electrons was relaxed without spin, and then tested for a lower magnetic state in r²SCAN, but in the hybrids only at a peroxide's saddles with a narrow gap. \"HSE06, relaxed\" is no single point, but has each structure converged again in HSE06. At each charge DFT relaxed starting structures about the site. Where a first round of those gave a form of the wanted sort, with an even number of electrons, a learned potential proposed more. The lowest form of that sort was taken, which needn't be the lowest in the cell. Where hops were searched, it then settled, step by step, into any lower minimum that it reaches with its charge kept, either over less than 0.2 eV or, if that minimum is no hop away, by a way no higher than its lowest hop. The film wasn't annealed about it. At −2 the added O is an oxide ion like the rest, and is taken to be the one that is left over when all O are matched to the perfect film's sites by the least movement. At 0 two O are bonded, as a peroxide. The first starts lay within about 3.5 Å of the chosen O, and were followed wherever they relaxed to. The charge −1, which has one hole within 4.2 Å of the added O, was searched from their forms. A single hole counts as trapped if two atoms have at least 0.45 of its spin in r²SCAN, by Hirshfeld's moments. r²SCAN tends to spread a hole, and to distort the film too little about it. It may find none where a hybrid would, and the hybrids' single points may bind one too weakly. That, or a missed form, would make the correlation energy U too low. So a hole was also relaxed in HSE06 directly, with the metals pushed back from one O near the defect, and the spin set there. It began from r²SCAN's lowest minimum, or from the form with no hole, and r²SCAN's starts may include its result. In \"HSE06, relaxed\", levels and comparisons between sites take the lower of the two forms, unless that hole went over 4.2 Å away. Where it's over 0.1 eV the lower, those comparisons leave out the other methods' values that involve this charge, as a film's means always do. They leave out those values in every method where HSE06's hole didn't stay at the defect, and r²SCAN's lies over 0.2 eV above one that spread or went elsewhere. A formation energy has the Fermi level at the same method's conduction edge, counts O from ½O₂ at rest, and has Kumagai and Oba's correction for a charge's images. A level (q/q′) is the Fermi level at which those charges' lowest forms tie. Unless they say otherwise, levels are counted from the same method's conduction edge in the perfect cell, with its atoms at rest, so a positive one is in the band. The valence edge is that cell's highest filled level, and a level under it means that the holes would rather be in the band. Two charges' forms may lie at different places, and what is calculated from both then includes the energy of that move. A site that has no such form, as one that traps nothing, has no value. Two sites that lead to one form count once. Each quantity is over the sites that have it in all the methods shown, if there are at least four, and a method that lacks over a fifth of its sites isn't shown. Any groups are by the metals about the defect's anion, or for a level or a filling about the O that was taken out.", "film's_making": "The film is modelled by 7 cubic, periodic and stoichiometric cells of 156 atoms, with no surface and no hydrogen of their own. A learned potential cooled each from a melt, at 10 K/ps from 1,900 to 700 K, at no pressure. 1 more of this film's cells was dropped for beginning to crystallise. r²SCAN relaxed the cells to zero pressure, though a cube keeps a shear stress of about 1 GPa, and aged them: it put a vacancy (neutral, and +2) or a proton at each O, or a hydride beside each metal atom, relaxed, undid that and relaxed again, and kept any form that was over 0.04 eV lower with no O–O or metal–metal bond. A wider search can still find lower ones. A sputtered or ALD film isn't made so, and its structure may differ.", "known_errors": {"levels": "At 30 sites of ten such defects in three compositions, r²SCAN's search was repeated with up to twice the starts and other random shakes. Of their 55 forms, 51 kept their energy within 0.05 eV. The other four differed by 0.3 to 0.5 eV (20 to 35% of r²SCAN's mean gap), two each way, so a search can miss a lower form. In cells four times as large, relaxed again in r²SCAN at the lower cutoff and with no new search, 55 formation energies moved by 0.13 eV, and 39 levels by 0.12 (root mean squares; both about 9% of that gap). Those of charged added O, of two holes and of two trapped electrons moved by up to 0.5. At the same structures, 16 r²SCAN levels differed in VASP by 0.04 eV, and 47 formation energies by 0.08 (root mean squares; 3 and 6% of that gap). From each method's conduction edge, 27 two-electron levels of added O, and of N, F or Cl in an O's place, lay on average 0.60 eV higher in r²SCAN than in the RPA with G₀W₀'s edge, and 0.42 higher in HSE06 (20 and 14% of G₀W₀'s gap). DD-PBE0's and HISS's differed from the RPA's by 2 and 4% of it (root mean squares)."}, "lab_check": {"levels": "No energy or level of this defect in an amorphous film was compared with a measurement, so those and their trends with composition are unchecked. We found no sound measured energy of a peroxide of In, Ga or Zn. In crystals, the enthalpies of making Li₂O₂, SrO₂ and BaO₂ from their metals' oxides and O₂ were compared with measured ones, at 298 K and with r²SCAN's harmonic modes. HSE06's were too high by 0.29 eV for each added O (a root mean square; 49% of their size), which misses our bar of 0.2 eV, DD-PBE0's by 49%, HISS's by 41% and r²SCAN's by 27%. HSE06's changes between metals were off by 17% of the measured changes, within our bar of 50%. HSE06's gap of amorphous InGaZnO₄ is 21% under measured ones, and DD-PBE0's and HISS's are 8 to 9% over."}, "density_g/cm³": 6.17, "sites": "14 in 7 cells, each an O that was chosen at random, apart from its cell's others", "of_which_are_in_a_lower_form_of_their_cell,_to_which_the_defect_led,_and_needn't_be_typical": 4, "of_which_had_their_hops_searched,_and_so_could_settle_lower": 14, "mean_gap_eV": {"r²SCAN": 0.96, "HSE06": 2.06, "DD-PBE0": 2.74, "HISS": 2.96, "HSE06, relaxed": 2.12}, "sites_with_a_form_from_r²SCAN's_search,_by_charge": {"0": 14, "−1": 12, "−2": 14}, "sites_with_both_even_charges,_by_the_stablest_at_the_conduction_edge": {"r²SCAN": {"−2": 14}, "HSE06": {"−2": 14}, "DD-PBE0": {"−2": 14}, "HISS": {"−2": 14}, "HSE06, relaxed": {"−2": 14}}, "the level (0/−2) from the conduction edge, in eV": {"sites": 14, "mean": {"r²SCAN": -0.62, "HSE06": -0.76, "DD-PBE0": -1.06, "HISS": -1.18, "HSE06, relaxed": -0.79}, "standard_deviation": {"r²SCAN": 0.23, "HSE06": 0.25, "DD-PBE0": 0.25, "HSE06, relaxed": 0.25}, "least": {"r²SCAN": -0.96, "HSE06": -1.14, "DD-PBE0": -1.45, "HISS": -1.63, "HSE06, relaxed": -1.15}, "most": {"r²SCAN": -0.14, "HSE06": -0.23, "DD-PBE0": -0.53, "HISS": -0.56, "HSE06, relaxed": -0.25}}, "the level (0/−1) from the conduction edge, in eV": {"sites": 14, "mean": {"HSE06, relaxed": -0.35}, "standard_deviation": {"HSE06, relaxed": 0.39}, "most": {"HSE06, relaxed": 0.22}}, "the level (−1/−2) from the conduction edge, in eV": {"sites": 13, "mean": {"HSE06, relaxed": -1.21}, "standard_deviation": {"HSE06, relaxed": 0.25}, "least": {"HSE06, relaxed": -1.52}, "most": {"HSE06, relaxed": -0.6}}, "the level (0/−2) over the valence edge, in eV": {"sites": 14, "mean": {"r²SCAN": 0.34, "HSE06": 1.3, "DD-PBE0": 1.68, "HISS": 1.78, "HSE06, relaxed": 1.33}, "standard_deviation": {"r²SCAN": 0.18, "HSE06": 0.2, "DD-PBE0": 0.2, "HISS": 0.24, "HSE06, relaxed": 0.21}, "least": {"r²SCAN": 0.09, "HSE06": 1.03, "DD-PBE0": 1.4, "HISS": 1.41, "HSE06, relaxed": 1.07}, "most": {"r²SCAN": 0.76, "HSE06": 1.77, "DD-PBE0": 2.14, "HISS": 2.34, "HSE06, relaxed": 1.82}}, "the level (0/−1) over the valence edge, in eV": {"sites": 14, "mean": {"HSE06, relaxed": 1.77}, "standard_deviation": {"HSE06, relaxed": 0.36}, "most": {"HSE06, relaxed": 2.31}}, "the level (−1/−2) over the valence edge, in eV": {"sites": 13, "mean": {"HSE06, relaxed": 0.9}, "standard_deviation": {"HSE06, relaxed": 0.23}, "least": {"HSE06, relaxed": 0.57}, "most": {"HSE06, relaxed": 1.47}}, "the correlation energy U, which is the second electron's level less the first's, in eV": {"sites": 14, "mean": {"HSE06, relaxed": -0.87}, "standard_deviation": {"HSE06, relaxed": 0.43}, "least": {"HSE06, relaxed": -1.74}}, "the formation energy at charge 0, in eV": {"sites": 14, "mean": {"r²SCAN": 0.62, "HSE06": 0.79, "DD-PBE0": 0.78, "HISS": 0.67, "HSE06, relaxed": 0.78}, "standard_deviation": {"r²SCAN": 0.21, "HSE06": 0.23, "DD-PBE0": 0.23, "HISS": 0.28, "HSE06, relaxed": 0.23}, "least": {"HSE06": 0.38, "DD-PBE0": 0.37, "HISS": 0.08, "HSE06, relaxed": 0.37}, "most": {"r²SCAN": 1.0, "HSE06": 1.14, "DD-PBE0": 1.14, "HISS": 1.04, "HSE06, relaxed": 1.14}}, "the formation energy at charge −1, in eV": {"sites": 13, "mean": {"HSE06, relaxed": 0.45}, "standard_deviation": {"HSE06, relaxed": 0.3}, "least": {"HSE06, relaxed": 0.05}, "most": {"HSE06, relaxed": 1.0}}, "the formation energy at charge −2, in eV": {"sites": 13, "mean": {"r²SCAN": -0.58, "HSE06": -0.69, "DD-PBE0": -1.3, "HISS": -1.65, "HSE06, relaxed": -0.75}, "standard_deviation": {"r²SCAN": 0.37, "HSE06": 0.4, "DD-PBE0": 0.4, "HISS": 0.44, "HSE06, relaxed": 0.39}, "least": {"r²SCAN": -1.18, "HSE06": -1.31, "DD-PBE0": -1.92, "HISS": -2.23, "HSE06, relaxed": -1.36}, "most": {"r²SCAN": 0.14, "HSE06": 0.02, "DD-PBE0": -0.6, "HISS": -0.97, "HSE06, relaxed": -0.09}, "HSE06's_mean_by_the_metals": {"In2Zn2": "-0.46 at 3 sites", "In3Zn": "-0.76 at 3 sites", "InZn3": "-0.76 at 4 sites"}}}